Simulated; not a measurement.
{"formula": "Y3GaO", "space_group": "Pm-3m", "property": "electric field gradients and quadrupole couplings", "method": {"name": "r²SCAN", "program": "dft", "known_error": "In our tests on 74 crystals, 83 quadrupole couplings of various elements lay typically 10% from the measured ones, and within 25% four times in five, though small ones can be far off."}, "notes": ["The gradients are for atoms at rest. Vzz is the tensor's principal value of largest size."], "structure": {"cell": {"a": 4.688}, "sites": [["Y", "3c", 0, 0.5, 0.5], ["Ga", "1a", 0, 0, 0], ["O", "1b", 0.5, 0.5, 0.5]], "relaxed_in": "r²SCAN", "starting_structure": "a calculated one from the Alexandria database"}, "values": {"sites": {"Y": {"Vzz_1e21_V_per_m2": -5.88, "asymmetry": 0.0, "Vzz_axis": "along ⟨100⟩ (towards a neighbouring O)"}, "Ga": {"Vzz_1e21_V_per_m2": 0.0}, "O": {"Vzz_1e21_V_per_m2": 0.0}}}, "ground_state": {"method": "r²SCAN", "program": "dft", "energy_above_hull_meV_per_atom": 89, "magnetic_order": "none"}, "notes_on_the_results": {"notes": ["Among the atoms of Y, Vzz lies along 3 different directions.", "The remaining notes are on the crystal's structure and ground state.", "Another structure of this formula, one from Alexandria in space group Cmcm, lies 53 meV per atom below the crystal."]}, "run_times": {"this_property": ["r²SCAN single point with electric field gradients, 2 runs (5 atoms): 8 s (2,048 k-points) and 10 s (4,000 k-points) on 4 vCPUs (AMD EPYC)."]}}